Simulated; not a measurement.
{"molecule": "BH(OMe)", "what": "The cross section and rate for the ionisation of hydrido(methoxo)boron by electrons, with its polarisability, in the gas", "formula": "CH4BO", "ligands": {"OMe": "methoxo"}, "about": "Each species is calculated as one molecule in vacuum, in its lowest form found. Molecules are chosen to fill series, and some have never been made.", "series": ["The ions of MH(OMe), in the gas", "The ions of B(OMe)X, in the gas", "The ions of BHX, in the gas", "The ions of BHₙ(OMe), in the gas", "The ions of BH₂₋ₙ(OMe)ₙ, in the gas", "The ions of BH(OMe)ₙ, in the gas"], "method": {"structure": "The lowest form found of the neutral, a doublet, from starts that the learned potential OrbMol-v2 proposed. It was relaxed in ωB97X-D3(BJ), in PySCF.", "cross_section": "The binary-encounter-Bethe (BEB) model of Kim and Rudd (Phys. Rev. A 50, 3954), a formula with no fitted constant, on the binding and kinetic energies of Hartree–Fock orbitals from PySCF 2.15.1. Those are in def2-TZVP. The level with the largest share (100%) of the orbital that ωB97X-D3(BJ)'s ion lacks is moved to ωB97M-V's vertical ionisation energy, as is any that lies above that, and the others keep Hartree–Fock's energies, which are often too deep. The rates depend strongly on those levels, so they're rougher than the peak. It's the total over all the ions that a collision gives, but leaves out excitation followed by autoionisation. Orbitals of like energies are listed together.", "on_G₀W₀'s_levels": "The same sum, on ωB97X-D3(BJ)'s orbitals in that basis, with their binding energies from PySCF's G₀W₀ (density-fitted, by analytic continuation), and with no level moved. Each estimates a band of the photoelectron spectrum, without spin–orbit coupling, though beyond about 20 eV a real band often breaks up into satellites. Levels that DFT puts deeper than 40 eV only keep DFT's energies, and are marked so. A level's make-up is Löwdin's, in the free atoms' orbitals. Each spin has levels of its own, which only roughly stand for the ion's multiplets.", "dipole_and_polarisability": "ωB97M-V without its VV10 term, in PySCF, with all electrons in x2c-TZVPPall and diffuse functions. The polarisability is the electronic part alone, from the dipole in small static fields."}, "checks_against_measurements": ["On 13 measured peak cross sections of main-group molecules (etchants, CO2 and halides of Si, Ga, Ge and Sn), BEB on Hartree–Fock's levels is off by a mean of 1.54 Å² (20.6%), and it misses the limits that were set beforehand (20% in values, 50% in their differences, and 85% of those with the right sign). Its mean signed error is -9.8%, and its largest is 3.71 Å². Its differences between related molecules are 38% off, and 10 of the 11 that are clearly not zero have the right sign. On those 13, BEB on G₀W₀'s levels is off by 22.7%, and misses the limits too. On 7 more (alcohols, oxides of nitrogen and C2H2), which are too few to judge, the two are off by 12.5% and 20.6%, or 16.1% and 19.5% with a rough value for SiMe4.", "The rates, and the cross sections away from the peak, aren't checked.", "On 240 measured photoelectron bands up to 20 eV, of 50 small closed-shell molecules with no metal (matched in order), G₀W₀ is off by a mean of 0.24 eV (1.6%) and at most 1.0 eV, which passes the limit of 3% that was set beforehand. On 58 measured first bands of closed shells, many with heavy atoms, G₀W₀ is off by a mean of 0.15 eV (1.3%) and at most 0.5 eV, which passes the limit of 3% that was set beforehand. Radicals' aren't checked.", "On 16 measured polarisabilities (of hydrides, halides, three metallocenes and OsO4), ωB97M-V is off by a mean of 0.31 Å³ (3.6%), which passes the limit of 6% that was set beforehand, as do its trends. It had no case like this one, so this counts as unchecked."], "vertical_ionisation_energy_eV": {"ωB97M-V": 7.84, "PBE0-D3(BJ)": 8.09, "r²SCAN-D4": 8.13, "B2GP-PLYP-D3(BJ)": 7.92, "CCSD(T)": 7.89}, "Hartree–Fock_orbitals_[binding_eV,kinetic_eV,electrons]": [[8.9, 28.0, 1, "moved to the ionisation energy"], [13.3, 47.7, 2], [13.9, 48.3, 1], [14.4, 42.7, 1], [14.6, 27.1, 1], [15.6, 30.7, 1], [17.5, 36.7, 3], [17.8, 39.1, 1], [19.5, 47.9, 1], [20.0, 47.0, 1], [26.0, 42.8, 2], [37.8, 71.4, 2], [207.6, 296.8, 2], [307.2, 436.0, 2], [560.1, 794.3, 2]], "BEB_cross_section_Å²": {"8 eV": 0.0193, "10 eV": 0.282, "12 eV": 0.521, "15 eV": 0.939, "20 eV": 2.12, "30 eV": 4.19, "50 eV": 5.97, "70 eV": 6.43, "100 eV": 6.35, "200 eV": 5.14, "500 eV": 3.07, "1000 eV": 1.87}, "its_peak": {"eV": 78, "Å²": 6.46}, "BEB_rate_coefficient_for_Maxwellian_electrons_m³_per_s": {"kT = 2 eV": {"value": 2.9e-16, "with_the_methods'_highest_and_lowest_ionisation_energies": [2.4e-16, 2.9e-16]}, "kT = 3 eV": {"value": 1.7e-15, "with_the_methods'_highest_and_lowest_ionisation_energies": [1.5e-15, 1.7e-15]}, "kT = 5 eV": {"value": 8.8e-15, "with_the_methods'_highest_and_lowest_ionisation_energies": [8.3e-15, 8.8e-15]}, "kT = 10 eV": {"value": 4.3e-14, "with_the_methods'_highest_and_lowest_ionisation_energies": [4.2e-14, 4.3e-14]}}, "on_G₀W₀'s_levels": {"G₀W₀_levels_[binding_eV,kinetic_eV,electrons,make-up]": [[8.1, 28.6, 1, "55% B 2p, 21% B 2s"], [12.6, 49.5, 2, "56% O 2p"], [13.1, 51.6, 1, "51% O 2p, 20% H 1s"], [13.4, 47.6, 1, "41% O 2p, 24% C 2p"], [14.1, 28.3, 1, "42% H 1s, 22% B 2p"], [14.7, 30.5, 1, "38% H 1s, 20% B 2p"], [16.5, 35.6, 3, "41% C 2p, 31% O 2p"], [16.6, 37.8, 1, "35% O 2p, 33% C 2p"], [18.4, 47.4, 2, "42% O 2p, 22% C 2p"], [23.6, 44.9, 2, "38% C 2s, 29% H 1s"], [32.5, 72.0, 2, "65% O 2s"], [187.2, 296.3, 2, "99% B 1s", "DFT's"], [281.2, 435.6, 2, "99% C 1s", "DFT's"], [524.0, 793.8, 2, "100% O 1s", "DFT's"]], "BEB_cross_section_Å²": {"10 eV": 0.224, "12 eV": 0.447, "15 eV": 0.982, "20 eV": 2.38, "30 eV": 4.6, "50 eV": 6.5, "70 eV": 6.96, "100 eV": 6.84, "200 eV": 5.51, "500 eV": 3.28, "1000 eV": 2.0}, "its_peak": {"eV": 77, "Å²": 6.98}, "BEB_rate_coefficient_for_Maxwellian_electrons_m³_per_s": {"kT = 2 eV": 2.6e-16, "kT = 3 eV": 1.6e-15, "kT = 5 eV": 9.3e-15, "kT = 10 eV": 4.7e-14}, "agreement": "Its first level, at 8.12 eV, is 4% above ωB97M-V's vertical ionisation energy. Its peak is 8% above that on Hartree–Fock's levels, and its rate at kT = 3 eV is 3% below theirs."}, "in_ωB97M-V": {"dipole_moment_D": 1.78, "mean_polarisability_Å³": 5.66}, "atoms_in_ωB97X-D3(BJ)_Å": "B 0.000 0.000 0.000; H -0.368 -0.151 -1.135; C 1.345 -0.706 1.901; O 0.873 -0.831 0.557; H 1.094 -1.623 2.437; H 2.428 -0.587 1.873; H 0.886 0.153 2.395", "run_times": ["ωB97X-D3(BJ) relaxations of a neutral species, with its vibrations, and its single points in four functionals and with spin–orbit coupling, and its ions at that structure, its Hartree–Fock orbitals and its dipole in small fields, in PySCF (7 atoms): 202 s on 4 vCPUs (AMD EPYC).", "ωB97X-D3(BJ) single points of a neutral and its cation, with the neutral's Hartree–Fock orbitals and G0W0 levels, in PySCF (7 atoms): 18 s on 4 vCPUs (AMD EPYC)."]}